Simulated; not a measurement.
{"formula": "Na2HgTe2", "space_group": "Ibam", "property": "effective masses", "method": {"name": "r²SCAN+rVV10 without spin–orbit coupling or phonons, as the bare bands' conductivity masses, averaged over each edge's carriers at 300 K", "program": "The DFT code and BoltzTraP2 26.3.1", "known_error": "In our tests against HSE06 with spin–orbit coupling, r²SCAN's mean masses were 8% off for the electrons of 12 semiconductors and 13% off for the holes of nine, which were mostly too light."}, "notes": ["A carrier's mass is the harmonic mean over directions.", "The distance to the next band is the least at one k-point, among the states within 0.1 eV of the edge.", "Spin–orbit coupling on its heavy atoms can change the masses markedly.", "Coordinates of k are in the reciprocal axes of the conventional cell.", "The remaining notes are on the crystal's structure and ground state.", "Without spin–orbit coupling, a narrow gap in r²SCAN+rVV10 of a compound of Sb, Te, Hg or Tl can be too wide as well as too narrow.", "With spin–orbit coupling a gap in r²SCAN+rVV10 is usually too narrow, so it needn't be nearer the real one than the gap without."], "structure": {"cell": {"a": 7.252, "b": 12.489, "c": 6.73}, "sites": [["Na", "8j", 0.1668, 0.3748, 0], ["Hg", "4a", 0, 0, 0.25], ["Te", "8j", 0.2339, 0.1293, 0]], "relaxed_in": "r²SCAN+rVV10", "starting_structure": "a calculated one from the Alexandria database"}, "values": {"electron_mass_mₑ": 0.34, "electron_masses_by_direction_mₑ": {"along c": 0.3, "along b": 0.36, "along a": 0.36}, "electron_density_of_states_mass_mₑ": 0.33, "effective_density_of_conduction_states_at_300_K_per_cm3": 4.7e+18, "conduction_bottom_at": "zone-boundary point k = (0, 1, 0)", "distance_to_the_next_conduction_band_eV": 1.42, "hole_mass_mₑ": 0.66, "hole_masses_by_direction_mₑ": {"along c": 0.44, "along b": 0.78, "along a": 1.1}, "hole_density_of_states_mass_mₑ": 0.71, "effective_density_of_valence_states_at_300_K_per_cm3": 1.5e+19, "valence_top_at": "Γ", "distance_to_the_next_valence_band_eV": 0.08}, "ground_state": {"method": "r²SCAN+rVV10", "program": "dft", "energy_above_hull_meV_per_atom": 16, "magnetic_order": "none"}, "run_times": {"this_property": ["r²SCAN+rVV10 single point with band energies, 6 runs (10 atoms, 75 k-points): from 5 s (bands at 38 k-points) to 52 s (bands at 182 k-points) on 16 vCPUs (Intel Xeon), summing to 2.4 min.", "BoltzTraP2, band interpolation and Boltzmann transport (10 atoms, 4 bands, 614 irreducible k-points): 18 s on 4 vCPUs (Intel Xeon).", "Together these used 40 vCPU-minutes."]}}